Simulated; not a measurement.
{"series": "A vacancy on O's site in monoclinic HfO2, at 4e (0.0523, 0.7422, 0.5209), at each charge, as a scatterer of heat", "what_changes": "the charge", "about": "These values are gathered from the members' own records, and the series may have further members that aren't given here. A pair of members is compared in the methods that have both. The methods disagree on it if two put it in opposite orders, each by more than any stated margin, and it's otherwise too close to tell if one is within that margin. Signs are counted likewise. A percentage is null where the mean size is within the margin. Agreement between methods doesn't show that they're right.", "quantities": [{"quantity": "the thermal resistivity that 1e20 defects per cm³ add at 300 K, in m K/kW", "methods_and_checks": ["Each value is from VASP's force constants in that method, our T-matrix for one defect, and phono3py's Boltzmann equation, with our own sum over the three lowest branches. HSE06 and PBEsol take part of their force constants from r²SCAN, so the three aren't independent. Scattering by free carriers is left out, and for dopants that give them the measured added resistivity is typically four times r²SCAN's. For other impurities r²SCAN's is typically off by a factor of 1.6, either way. Both missed our pass mark of 1.5. Defects nearly always lower the conductivity, so the tally of signs says little here."], "members": [{"member": "a charge of +2", "r²SCAN": 19.1, "HSE06": 20.2, "PBEsol": 19.9}, {"member": "a charge of 0", "r²SCAN": 4.58, "HSE06": 4.46, "PBEsol": 4.57}], "agreement": {"all methods": {"on_each_member's_sign": {"agree": 2, "disagree": 0}, "on_each_pair's_order": {"agree": 1, "disagree": 0}}, "HSE06 against r²SCAN": {"on_each_member's_sign": {"agree": 2, "disagree": 0}, "on_each_pair's_order": {"agree": 1, "disagree": 0}, "mean_difference": 0.49, "mean_absolute_difference_as_percent_of_the_mean_size": 5.2, "mean_absolute_difference_in_changes_between_members_as_percent_of_their_mean_size": 8.4}, "PBEsol against r²SCAN": {"on_each_member's_sign": {"agree": 2, "disagree": 0}, "on_each_pair's_order": {"agree": 1, "disagree": 0}, "mean_difference": 0.395, "mean_absolute_difference_as_percent_of_the_mean_size": 3.4, "mean_absolute_difference_in_changes_between_members_as_percent_of_their_mean_size": 5.6}}}, {"quantity": "the fall in the conductivity, as a mean over directions, at 300 K with 1e20 defects per cm³, in per cent", "methods_and_checks": ["Each value is from VASP's force constants in that method, our T-matrix for one defect, and phono3py's Boltzmann equation, with our own sum over the three lowest branches. HSE06 and PBEsol take part of their force constants from r²SCAN, so the three aren't independent. Scattering by free carriers is left out, and for dopants that give them the measured added resistivity is typically four times r²SCAN's. For other impurities r²SCAN's is typically off by a factor of 1.6, either way. Both missed our pass mark of 1.5. Defects nearly always lower the conductivity, so the tally of signs says little here."], "members": [{"member": "a charge of +2", "r²SCAN": 19.9, "HSE06": 20.9, "PBEsol": 20.8}, {"member": "a charge of 0", "r²SCAN": 5.6, "HSE06": 5.5, "PBEsol": 5.7}], "agreement": {"margin": 1.0, "all methods": {"on_each_member's_sign": {"agree": 2, "disagree": 0}, "on_each_pair's_order": {"agree": 1, "disagree": 0}}, "HSE06 against r²SCAN": {"on_each_member's_sign": {"agree": 2, "disagree": 0}, "on_each_pair's_order": {"agree": 1, "disagree": 0}, "mean_difference": 0.45, "mean_absolute_difference_as_percent_of_the_mean_size": 4.3, "mean_absolute_difference_in_changes_between_members_as_percent_of_their_mean_size": 7.7}, "PBEsol against r²SCAN": {"on_each_member's_sign": {"agree": 2, "disagree": 0}, "on_each_pair's_order": {"agree": 1, "disagree": 0}, "mean_difference": 0.5, "mean_absolute_difference_as_percent_of_the_mean_size": 3.9, "mean_absolute_difference_in_changes_between_members_as_percent_of_their_mean_size": 5.6}}}]}